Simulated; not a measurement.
{"formula": "CdSnSbP", "space_group": "I2_12_12_1", "property": "piezoelectric response", "method": {"name": "r²SCAN+rVV10, from the Berry phases and stresses of strained cells, the Born charges and the vibrations at Γ, at 0 K, with the response to a field in r²SCAN", "program": "dft", "known_error": "In our tests of r²SCAN on three crystals like wurtzite, d₃₃ was 2 to 20% from the measured one, and a soft crystal's coefficients, or those whose electrons' and atoms' parts largely cancel, can be much further off."}, "notes": ["The values leave out spin–orbit coupling."], "caution": "Some of these results are doubtful; see the notes after them.", "values": {"largest_longitudinal_e_C_per_m2": null, "largest_longitudinal_d_pC_per_N": null, "largest_shear_d_pC_per_N": null, "size_of_hydrostatic_d_pC_per_N": null, "largest_longitudinal_g_mV_m_per_N": null, "largest_thickness_coupling_k2_percent": null, "largest_shear_thickness_coupling_k2_percent": null, "largest_clamped_film_e31f_C_per_m2": null, "largest_harvesting_figure_GPa": null, "e_C_per_m2": null, "d_pC_per_N": null}, "structure": {"cell": {"a": 6.127, "b": 6.263, "c": 12.296}, "sites": [["Cd", "4c", 0, 0.25, 0.1033], ["Sn", "4c", 0, 0.25, 0.6174], ["Sb", "4a", 0.2354, 0, 0.25], ["P", "4b", 0.25, 0.516, 0]], "relaxed_in": "r²SCAN+rVV10", "starting_structure": "a calculated one from the Open Quantum Materials Database"}, "ground_state": {"method": "r²SCAN+rVV10", "program": "dft", "energy_above_hull_meV_per_atom": 44, "magnetic_order": "none"}, "notes_on_the_results": {"notes": ["Those differ slightly, which adds to the error of any difference between the runs, and can by itself fail a check.", "No reliable coefficients were found. A strained cell's Berry phase couldn't be found, as happens where a gap nearly closes.", "Its numbers would have been too unsure to count in any case. In r²SCAN+rVV10 the gap is only 0.08 eV, under our limit of 0.1 eV, below which the response to a field may not be converged.", "The remaining notes are on the crystal's structure and ground state.", "In r²SCAN+rVV10, a gap as narrow as this crystal's is often half the real one, or less."]}, "run_times": {"this_property": ["r²SCAN+rVV10 finite-difference Γ-point phonons with their ground state (8 atoms, 180 k-points): 2.8 min on 16 vCPUs (Intel Xeon).", "r²SCAN DFPT permittivity and Born charges with their ground state (8 atoms, 180 k-points, 864-point k-mesh for the density and further k-points of its own for the field's response): 2.8 min on 16 vCPUs (Intel Xeon).", "r²SCAN+rVV10 single point with Berry-phase polarisation, 2 runs (8 atoms, 8×8×8 k-mesh): 2.2 to 2.9 min each on 16 vCPUs (Intel Xeon).", "r²SCAN+rVV10 single point with Berry-phase polarisation, stopped by an error, 3 runs (8 atoms, 8×8×8 k-mesh): 82 s to 4.4 min each on 16 vCPUs (Intel Xeon), summing to 7.6 min.", "r²SCAN+rVV10 single point with Berry-phase polarisation, 2 runs (8 atoms, 8×8×8 k-mesh): 21 to 37 s each on 16 vCPUs (Intel Xeon).", "Together these used 5.1 vCPU-hours."]}}